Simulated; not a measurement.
{"formula": "BaLa2ZnO5", "space_group": "I4/mcm", "property": "electronic permittivity and Born charges", "method": {"name": "HSE06 perturbation theory, with the ions held, on the structure from r²SCAN", "program": "dft", "known_error": "In our tests of HSE06 on 19 crystals without moments, the electronic permittivity was typically 2% from the measured one, and at worst 35% too low."}, "notes": ["The indices and the reflectance, at normal incidence, hold well below the gap and above the vibrations, and the polarisability is by Clausius and Mossotti's relation. A single permittivity is a mean over directions, and the single index and the reflectance follow from the mean electronic permittivity. The principal indices are listed lowest first, and the birefringence is their spread.", "Tensors have x along a and y in the plane of a and b, and a Born tensor is that of the atom at its site's listed position, with a row for each direction of the field. An element's sites are numbered in the structure's order.", "The structure's stability wasn't tested in HSE06.", "The remaining notes are on the crystal's structure and ground state.", "The gap in r²SCAN is typically 20 to 30% too narrow, by our tests."], "structure": {"cell": {"a": 6.905, "c": 11.587}, "sites": [["Ba", "4a", 0, 0, 0.25], ["La", "8h", 0.1748, 0.6748, 0], ["Zn", "4b", 0, 0.5, 0.25], ["O", "4c", 0, 0, 0], ["O", "16l", 0.1453, 0.6453, 0.3661]], "relaxed_in": "r²SCAN", "starting_structure": "a measured one from the Crystallography Open Database"}, "values": {"electronic_permittivity": 4.16, "refractive_index": 2.04, "principal_refractive_indices": [2.024, 2.047, 2.047], "birefringence": 0.023, "reflectance_below_the_gap": 0.117, "electronic_polarisability_Å3_per_formula_unit": 16.9, "electronic_permittivity_tensor": [[4.19, 0, 0], [0, 4.19, 0], [0, 0, 4.1]], "born_charges_e": [{"site": "Ba", "mean": 2.7, "tensor": [[2.53, 0, 0], [0, 2.53, 0], [0, 0, 3.04]]}, {"site": "La", "mean": 4.07, "tensor": [[4.33, 0.2, 0], [0.2, 4.33, 0], [0, 0, 3.56]]}, {"site": "Zn", "mean": 2.02, "tensor": [[1.74, 0, 0], [0, 1.74, 0], [0, 0, 2.6]]}, {"site": "O1", "mean": -2.69, "tensor": [[-3.04, 0.17, 0], [-0.17, -3.04, 0], [0, 0, -2.0]]}, {"site": "O2", "mean": -2.54, "tensor": [[-2.47, -0.24, -0.32], [-0.24, -2.47, -0.32], [-0.3, -0.3, -2.69]]}]}, "ground_state": {"method": "r²SCAN", "program": "dft", "energy_above_hull_meV_per_atom": 0, "magnetic_order": "none"}, "run_times": {"this_property": ["HSE06 single point (18 atoms, 16 k-points): 34 s on 16 vCPUs (AMD EPYC).", "HSE06 DFPT permittivity and Born charges with their ground state (18 atoms, 16 k-points): 2.8 min on 16 vCPUs (AMD EPYC).", "Together these used 53 vCPU-minutes."]}}